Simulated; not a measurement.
{"formula": "Y2Sc4Sn3O2", "space_group": "I4/mmm", "property": "magnetic moments under pressure", "method": {"name": "r²SCAN, from cells of slightly less and more volume with the shape and atoms relaxed, at 0 K", "program": "dft", "known_error": "In our tests of r²SCAN on three strongly magnetic metals, the net moment's fall with pressure was within 12% of the measured one in two of them, but three times too small in YFe₂, and in 29 crystals whose d ln m/d ln V was 1 or more, another meta-GGA found no magnetic order in half, and typically differed by a factor of two in the rest."}, "notes": ["The values leave out spin–orbit coupling."], "caution": "The crystal's structure or ground state is in some doubt; see the notes after the results.", "values": {"log_moment_slope_with_log_volume": null, "hydrostatic_bulk_modulus_GPa": 87.2}, "structure": {"cell": {"a": 4.381, "c": 24.217}, "sites": [["Y", "4e", 0, 0, 0.3074], ["Sc", "8g", 0, 0.5, 0.0818], ["Sn", "2a", 0, 0, 0], ["Sn", "4e", 0, 0, 0.1743], ["O", "4e", 0, 0, 0.4072]], "relaxed_in": "r²SCAN", "starting_structure": "a calculated one from the Alexandria database"}, "ground_state": {"method": "r²SCAN", "program": "dft", "energy_above_hull_meV_per_atom": 33, "magnetic_order": "ferromagnetic", "kind_of_order_is_decided_in_this_method": false}, "notes_on_the_results": {"notes": ["With 2% less and more volume (steps of 0.02 in ln V), and the shape and atoms relaxed, in the same magnetic order, the pressure changes by +1.83 and −1.66 GPa, which is a bulk modulus of 87.2 GPa. Each 1% of volume changes a by 0.31% and c by 0.38%.", "The moments are lost when stretched, so no slope is given. From the squeezed cell to the stretched one, the integral of the spin density's size is 0.076, 0.071 and 0.000 μB per atom.", "The remaining notes are on the crystal's structure and ground state.", "DFT often gives a metal weak moments that the real one lacks, so this one's may not be real."]}, "run_times": {"this_property": ["r²SCAN relaxation in a fixed cell, 7 runs (11 atoms, 400 k-points, spin-polarised): from 23 s (3 steps) to 3.0 min (8 steps) on 16 vCPUs, summing to 8.7 min."]}}